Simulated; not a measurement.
{"formula": "Hf2TlC", "space_group": "P6_3/mmc", "property": "electron–phonon coupling and superconductivity", "method": {"name": "Harmonic phonons and their coupling to the electrons by linear response in PBEsol, with spin–orbit coupling, and then the isotropic Eliashberg equations, with an assumed μ* of 0.13, the conventional value (arXiv:cond-mat/9604124), which we take at the phonons' root mean square energy", "program": "dft", "known_error": "In our tests on 11 heavy superconductors it gave 0.4 to 3.4 times the measured transition temperatures, and typically 0.8 times."}, "notes": ["The mesh of phonons stands for a supercell 13 Å wide. The electrons' smearing of 0.4 eV, with which the phonons were calculated, can hide a weak charge-density wave. For the sums over the Fermi surface, the phonons and their coupling were interpolated onto a much denser mesh.", "With an eighth of the points on the mesh for the Fermi surface, λ comes out within 1%. The full mesh's density of states is within 3% of the converged one. The phonons' own mesh wasn't refined. At q = (0, 0, 0.5) and q = (0.5, 0, 0.5) in the reciprocal axes of the cell that is given, where a distortion would double the primitive cell, the phonons are merely interpolated, so an instability there could be missed.", "A transition temperature of zero means that none was found down to 0.1 K.", "It's in PBEsol since we don't run r²SCAN's linear response with spin–orbit coupling."], "caution": "Some of these results are doubtful; see the notes after them.", "structure": {"cell": {"a": 3.334, "c": 14.75}, "sites": [["Hf", "4f", "1/3", "2/3", 0.5818], ["Tl", "2c", "1/3", "2/3", 0.25], ["C", "2a", 0, 0, 0]], "relaxed_in": "r²SCAN", "starting_structure": "a calculated one from the Materials Project"}, "values": {"electron_phonon_coupling_lambda": 0.15, "lambda_by_the_element_that_moves": {"Hf": 0.08, "Tl": 0.04, "C": 0.02}, "three_lowest_branches_share_of_lambda_percent": 14, "most_strongly_coupled_share_of_the_zone_that_gives_half_of_lambda_percent": 41, "superconducting_temperature_K": 0.0, "superconducting_temperature_at_other_mu_star_K": {"0.10": 0, "0.16": 0}, "superconducting_temperature_anisotropic_K": 0.0, "sommerfeld_coefficient_with_phonon_enhancement_mJ_per_K2_per_mol_of_formula_units": 2.5, "states_of_both_spins_at_fermi_level_per_eV_per_atom": 0.23, "plasma_energy_eV": 3.9, "root_mean_square_fermi_speed_1e6_m_per_s": 0.66, "coupling_weighted_logarithmic_mean_phonon_energy_meV": 18, "coupling_weighted_root_mean_square_phonon_energy_meV": 32, "lambda_times_mean_square_phonon_energy_meV2": 150, "phonon_energy_below_which_half_of_lambda_lies_meV": 16, "highest_phonon_energy_meV": 78}, "ground_state": {"method": "r²SCAN", "program": "dft", "energy_above_hull_meV_per_atom": 0, "magnetic_order": "none"}, "notes_on_the_results": {"notes": ["The values aren't for the structure given, but for the one to which it relaxes again in PBEsol without spin–orbit coupling, where its volume is 2.0% smaller."]}, "run_times": {"this_property": ["PBEsol single point, 2 runs (8 atoms): 3 s (98 k-points) and 12 s (900 k-points) on 4 vCPUs (Intel Xeon).", "PBEsol relaxation (8 atoms, 363 k-points, 6 steps): 20 s on 4 vCPUs (Intel Xeon Platinum 8375C).", "PBEsol+SOC DFPT electron–phonon coupling with its ground state, Boltzmann resistivity and Eliashberg equations (8 atoms, 432 k-points, 16-point q-mesh, 3,456-point fine k- and q-mesh): 76 min on 60 vCPUs (Intel Xeon).", "Together these used 76 vCPU-hours."]}}